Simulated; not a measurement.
{"material": "amorphous Al₀.₈Zn₀.₂O₁.₄ on GaN", "family": "amorphous insulators on GaN and silicon carbide", "design": {"channel": "GaN", "host": "Al", "guest": "Zn", "share": 0.2, "nitrogen": 0}, "what": "one periodic stack of amorphous Al₀.₈Zn₀.₂O₁.₄ and GaN(0001), with two interfaces", "formula": "Al44Ga120Zn11H18N120O86", "method": "Quenched from the melt with the learned potential PET-MAD, and partly relaxed in r²SCAN with the channel's inner planes held. The barriers use this stack's line-up, HSE06 edges for the channel, and dielectric-dependent PBE0 edges for the vibrating glass. The channel is two mirrored halves, whose backs are capped with hydrogen and face each other across a gap.", "check_against_measurements": {"summary": "Barriers for holes were compared with 18 photoemission values from three groups, mostly of simple oxides on GaN. A change of insulator within one group's values was 0.63 eV off, against 1.03 eV for predicting no change, but among the metal oxides alone it was hardly better than predicting no change. Barriers for electrons failed the same check (1.6 eV off, no better than no change), and oxynitrides, the interface's own dipole and the other properties are unchecked.", "properties": {"barrier for holes": {"bar": "missed, with an error in a change of 0.63 eV, where 0.5 was allowed and predicting no change gives 1.03", "least_change_taken_as_resolved": "0.65 eV"}}, "failed": {"barrier for electrons": "an error in a change of 1.63 eV, against a bar of 0.50 and 1.60 for predicting no change"}}, "known_limit": "Against 12 measured cases on GaN and SiC, ten of this method's conduction edges were within about 0.8 eV, as often high as low. MgO's was about 3 eV too low, and that of an oxide of Al and Ti 1.5 eV too high. So a change in the barrier for electrons between insulators was no better than predicting none.", "caveats": ["By our own rule, a cell is partly crystallised if its cations' strongest Bragg peak is over half a perfect crystal's. Glassy ones have 0.15 to 0.4 of it, and some lie between.", "The hybrid's gaps of these glasses can miss those of real films by about 2 eV either way. Silica's is 9.9 eV against a measured 8.9 (Afanas'ev and Stesmans, 2000), and MgO's barriers on GaN are 2.3 eV for holes and 0.1 for electrons, against a measured 1.2 and 2.8 (Supardan and colleagues, 2019)."], "against_photoemission": "This very pair wasn't compared. In the check's Al₂O₃ on GaN, the insulator's conduction edge over the channel's valence edge is 0.13 eV above the median of 3 series of measurements (whose values span 0.8 eV), and the barrier for holes is within 0.1 eV of the median of 2 series of measurements (whose values span 0.8 eV). This design may miss by another amount.", "quench_ps": 14.7, "partly_crystallised": false, "strongest_bragg_peak_of_the_cations": 0.361, "barriers_ev": {"electrons": 1.537, "holes": 1.763}, "r2scan_gap_at_one_k_point_ev": 2.007, "largest_force_left_ev_angstrom": 0.079, "structure_from_learned_potential": {"lattice_angstrom": [[9.567, 5.524, 0.0], [-9.567, 5.524, 0.0], [0.0, 0.0, 45.79]], "sites_fractional": [["Ga", 0.9984, 0.5011, 0.6126], ["Ga", 0.175, 0.8368, 0.6128], ["Ga", 0.0004, 0.9968, 0.6131], ["Ga", 0.1687, 0.3374, 0.6126], ["Ga", 0.3333, 0.6628, 0.6119], ["Ga", 0.3291, 0.1692, 0.6145], ["Ga", 0.5024, 0.4971, 0.613], ["Ga", 0.6716, 0.8287, 0.6124], ["Ga", 0.5021, 0.9941, 0.6106], ["Ga", 0.6607, 0.3254, 0.6116], ["Ga", 0.8377, 0.6661, 0.6125], ["Ga", 0.8394, 0.1662, 0.6123], ["N", 0.1666, 0.6647, 0.5987], ["N", 0.3381, 0.005, 0.5993], ["N", 0.1614, 0.1666, 0.5988], ["N", 0.3372, 0.4995, 0.5984], ["N", 0.5021, 0.8271, 0.5983], ["N", 0.4979, 0.33, 0.5985], ["N", 0.6698, 0.6609, 0.598], ["N", 0.8343, 0.9992, 0.5986], ["N", 0.6708, 0.1634, 0.5989], ["N", 0.8296, 0.4945, 0.5992], ["N", 0.006, 0.8338, 0.5987], ["N", 0.0012, 0.3365, 0.5989], ["Ga", 0.1665, 0.6664, 0.556], ["Ga", 0.3335, 0.0013, 0.5564], ["Ga", 0.1659, 0.1665, 0.5564], ["Ga", 0.3341, 0.4999, 0.556], ["Ga", 0.5005, 0.8319, 0.5558], ["Ga", 0.4992, 0.3329, 0.5561], ["Ga", 0.6667, 0.6653, 0.556], ["Ga", 0.8336, 0.9998, 0.556], ["Ga", 0.6677, 0.1664, 0.5559], ["Ga", 0.8328, 0.4995, 0.5561], ["Ga", 0.0009, 0.8338, 0.5562], ["Ga", 0.0006, 0.334, 0.5561], ["N", 0.0, 0.5, 0.5421], ["N", 0.1667, 0.8333, 0.5421], ["N", 0.0, 0.0, 0.5421], ["N", 0.1667, 0.3333, 0.5421], ["N", 0.3333, 0.6667, 0.5421], ["N", 0.3333, 0.1667, 0.5421], ["N", 0.5, 0.5, 0.5421], ["N", 0.6667, 0.8333, 0.5421], ["N", 0.5, 0.0, 0.5421], ["N", 0.6667, 0.3333, 0.5421], ["N", 0.8333, 0.6667, 0.5421], ["N", 0.8333, 0.1667, 0.5421], ["Ga", 0.0, 0.5, 0.4993], ["Ga", 0.1667, 0.8333, 0.4993], ["Ga", 0.0, 0.0, 0.4993], ["Ga", 0.1667, 0.3333, 0.4993], ["Ga", 0.3333, 0.6667, 0.4993], ["Ga", 0.3333, 0.1667, 0.4993], ["Ga", 0.5, 0.5, 0.4993], ["Ga", 0.6667, 0.8333, 0.4993], ["Ga", 0.5, 0.0, 0.4993], ["Ga", 0.6667, 0.3333, 0.4993], ["Ga", 0.8333, 0.6667, 0.4993], ["Ga", 0.8333, 0.1667, 0.4993], ["N", 0.1667, 0.6667, 0.4853], ["N", 0.3333, 1.0, 0.4853], ["N", 0.1667, 0.1667, 0.4853], ["N", 0.3333, 0.5, 0.4853], ["N", 0.5, 0.8333, 0.4853], ["N", 0.5, 0.3333, 0.4853], ["N", 0.6667, 0.6667, 0.4853], ["N", 0.8333, 1.0, 0.4853], ["N", 0.6667, 0.1667, 0.4853], ["N", 0.8333, 0.5, 0.4853], ["N", 0.0, 0.8333, 0.4853], ["N", 1.0, 0.3333, 0.4853], ["Ga", 0.1667, 0.6667, 0.4426], ["Ga", 0.3333, 1.0, 0.4426], ["Ga", 0.1667, 0.1667, 0.4426], ["Ga", 0.3333, 0.5, 0.4426], ["Ga", 0.5, 0.8333, 0.4426], ["Ga", 0.5, 0.3333, 0.4426], ["Ga", 0.6667, 0.6667, 0.4426], ["Ga", 0.8333, 1.0, 0.4426], ["Ga", 0.6667, 0.1667, 0.4426], ["Ga", 0.8333, 0.5, 0.4426], ["Ga", 0.0, 0.8333, 0.4426], ["Ga", 1.0, 0.3333, 0.4426], ["N", 0.0, 0.5, 0.4286], ["N", 0.1667, 0.8333, 0.4286], ["N", 0.0, 0.0, 0.4286], ["N", 0.1667, 0.3333, 0.4286], ["N", 0.3333, 0.6667, 0.4286], ["N", 0.3333, 0.1667, 0.4286], ["N", 0.5, 0.5, 0.4286], ["N", 0.6667, 0.8333, 0.4286], ["N", 0.5, 0.0, 0.4286], ["N", 0.6667, 0.3333, 0.4286], ["N", 0.8333, 0.6667, 0.4286], ["N", 0.8333, 0.1667, 0.4286], ["Ga", 0.0, 0.5, 0.3859], ["Ga", 0.1667, 0.8333, 0.3859], ["Ga", 0.0, 0.0, 0.3859], ["Ga", 0.1667, 0.3333, 0.3859], ["Ga", 0.3333, 0.6667, 0.3859], ["Ga", 0.3333, 0.1667, 0.3859], ["Ga", 0.5, 0.5, 0.3859], ["Ga", 0.6667, 0.8333, 0.3859], ["Ga", 0.5, 0.0, 0.3859], ["Ga", 0.6667, 0.3333, 0.3859], ["Ga", 0.8333, 0.6667, 0.3859], ["Ga", 0.8333, 0.1667, 0.3859], ["N", 0.1667, 0.6667, 0.3719], ["N", 0.3333, 1.0, 0.3719], ["N", 0.1667, 0.1667, 0.3719], ["N", 0.3333, 0.5, 0.3719], ["N", 0.5, 0.8333, 0.3719], ["N", 0.5, 0.3333, 0.3719], ["N", 0.6667, 0.6667, 0.3719], ["N", 0.8333, 1.0, 0.3719], ["N", 0.6667, 0.1667, 0.3719], ["N", 0.8333, 0.5, 0.3719], ["N", 0.0, 0.8333, 0.3719], ["N", 1.0, 0.3333, 0.3719], ["H", 0.3333, 1.0, 0.3496], ["H", 0.1667, 0.1667, 0.3496], ["H", 0.3333, 0.5, 0.3496], ["H", 0.5, 0.8333, 0.3496], ["H", 0.6667, 0.6667, 0.3496], ["H", 0.6667, 0.1667, 0.3496], ["H", 0.8333, 0.5, 0.3496], ["H", 0.0, 0.8333, 0.3496], ["H", 1.0, 0.3333, 0.3496], ["Ga", 0.0004, 0.5018, 0.0008], ["Ga", 0.162, 0.8329, 0.0004], ["Ga", 0.0032, 0.9993, 0.0006], ["Ga", 0.1686, 0.3285, 0.0009], ["Ga", 0.3286, 0.6673, 0.0004], ["Ga", 0.3361, 0.1677, 0.0006], ["Ga", 0.501, 0.4933, 0.0012], ["Ga", 0.6608, 0.8254, 1.0], ["Ga", 0.504, 0.0001, 0.0011], ["Ga", 0.6739, 0.3345, 0.0011], ["Ga", 0.8312, 0.6703, 0.0011], ["Ga", 0.8354, 0.1654, 0.9986], ["N", 0.1644, 0.6669, 0.0149], ["N", 0.3341, 0.998, 0.013], ["N", 0.1683, 0.1637, 0.0155], ["N", 0.3347, 0.5009, 0.0129], ["N", 0.4982, 0.8307, 0.0146], ["N", 0.5045, 0.3294, 0.0152], ["N", 0.6633, 0.6637, 0.0152], ["N", 0.8309, 0.9955, 0.0122], ["N", 0.6707, 0.1665, 0.0145], ["N", 0.8352, 0.5044, 0.0139], ["N", 0.9979, 0.8328, 0.0154], ["N", 0.0007, 0.3334, 0.0136], ["Ga", 0.1664, 0.6668, 0.0571], ["Ga", 0.3333, 0.9997, 0.0563], ["Ga", 0.167, 0.1661, 0.0573], ["Ga", 0.3337, 0.5004, 0.0563], ["Ga", 0.5, 0.8329, 0.0569], ["Ga", 0.5006, 0.3326, 0.0572], ["Ga", 0.6664, 0.6666, 0.0572], ["Ga", 0.8331, 0.9996, 0.0559], ["Ga", 0.6676, 0.1668, 0.0569], ["Ga", 0.8336, 0.5009, 0.0568], ["Ga", 0.9999, 0.8334, 0.0572], ["Ga", 0.9999, 0.3331, 0.0564], ["N", 0.0, 0.5, 0.0707], ["N", 0.1667, 0.8333, 0.0707], ["N", 0.0, 0.0, 0.0707], ["N", 0.1667, 0.3333, 0.0707], ["N", 0.3333, 0.6667, 0.0707], ["N", 0.3333, 0.1667, 0.0707], ["N", 0.5, 0.5, 0.0707], ["N", 0.6667, 0.8333, 0.0707], ["N", 0.5, 0.0, 0.0707], ["N", 0.6667, 0.3333, 0.0707], ["N", 0.8333, 0.6667, 0.0707], ["N", 0.8333, 0.1667, 0.0707], ["Ga", 0.0, 0.5, 0.1134], ["Ga", 0.1667, 0.8333, 0.1134], ["Ga", 0.0, 0.0, 0.1134], ["Ga", 0.1667, 0.3333, 0.1134], ["Ga", 0.3333, 0.6667, 0.1134], ["Ga", 0.3333, 0.1667, 0.1134], ["Ga", 0.5, 0.5, 0.1134], ["Ga", 0.6667, 0.8333, 0.1134], ["Ga", 0.5, 0.0, 0.1134], ["Ga", 0.6667, 0.3333, 0.1134], ["Ga", 0.8333, 0.6667, 0.1134], ["Ga", 0.8333, 0.1667, 0.1134], ["N", 0.1667, 0.6667, 0.1274], ["N", 0.3333, 1.0, 0.1274], ["N", 0.1667, 0.1667, 0.1274], ["N", 0.3333, 0.5, 0.1274], ["N", 0.5, 0.8333, 0.1274], ["N", 0.5, 0.3333, 0.1274], ["N", 0.6667, 0.6667, 0.1274], ["N", 0.8333, 1.0, 0.1274], ["N", 0.6667, 0.1667, 0.1274], ["N", 0.8333, 0.5, 0.1274], ["N", 0.0, 0.8333, 0.1274], ["N", 1.0, 0.3333, 0.1274], ["Ga", 0.1667, 0.6667, 0.1702], ["Ga", 0.3333, 1.0, 0.1702], ["Ga", 0.1667, 0.1667, 0.1702], ["Ga", 0.3333, 0.5, 0.1702], ["Ga", 0.5, 0.8333, 0.1702], ["Ga", 0.5, 0.3333, 0.1702], ["Ga", 0.6667, 0.6667, 0.1702], ["Ga", 0.8333, 1.0, 0.1702], ["Ga", 0.6667, 0.1667, 0.1702], ["Ga", 0.8333, 0.5, 0.1702], ["Ga", 0.0, 0.8333, 0.1702], ["Ga", 1.0, 0.3333, 0.1702], ["N", 0.0, 0.5, 0.1841], ["N", 0.1667, 0.8333, 0.1841], ["N", 0.0, 0.0, 0.1841], ["N", 0.1667, 0.3333, 0.1841], ["N", 0.3333, 0.6667, 0.1841], ["N", 0.3333, 0.1667, 0.1841], ["N", 0.5, 0.5, 0.1841], ["N", 0.6667, 0.8333, 0.1841], ["N", 0.5, 0.0, 0.1841], ["N", 0.6667, 0.3333, 0.1841], ["N", 0.8333, 0.6667, 0.1841], ["N", 0.8333, 0.1667, 0.1841], ["Ga", 0.0, 0.5, 0.2269], ["Ga", 0.1667, 0.8333, 0.2269], ["Ga", 0.0, 0.0, 0.2269], ["Ga", 0.1667, 0.3333, 0.2269], ["Ga", 0.3333, 0.6667, 0.2269], ["Ga", 0.3333, 0.1667, 0.2269], ["Ga", 0.5, 0.5, 0.2269], ["Ga", 0.6667, 0.8333, 0.2269], ["Ga", 0.5, 0.0, 0.2269], ["Ga", 0.6667, 0.3333, 0.2269], ["Ga", 0.8333, 0.6667, 0.2269], ["Ga", 0.8333, 0.1667, 0.2269], ["N", 0.1667, 0.6667, 0.2409], ["N", 0.3333, 1.0, 0.2409], ["N", 0.1667, 0.1667, 0.2409], ["N", 0.3333, 0.5, 0.2409], ["N", 0.5, 0.8333, 0.2409], ["N", 0.5, 0.3333, 0.2409], ["N", 0.6667, 0.6667, 0.2409], ["N", 0.8333, 1.0, 0.2409], ["N", 0.6667, 0.1667, 0.2409], ["N", 0.8333, 0.5, 0.2409], ["N", 0.0, 0.8333, 0.2409], ["N", 1.0, 0.3333, 0.2409], ["H", 0.3333, 1.0, 0.2631], ["H", 0.1667, 0.1667, 0.2631], ["H", 0.3333, 0.5, 0.2631], ["H", 0.5, 0.8333, 0.2631], ["H", 0.6667, 0.6667, 0.2631], ["H", 0.6667, 0.1667, 0.2631], ["H", 0.8333, 0.5, 0.2631], ["H", 0.0, 0.8333, 0.2631], ["H", 1.0, 0.3333, 0.2631], ["O", 0.1335, 0.2114, 0.8105], ["Al", 0.5744, 0.1262, 0.6723], ["O", 0.2156, 0.7152, 0.8029], ["O", 0.5114, 0.9745, 0.6506], ["Al", 0.8687, 0.8505, 0.8751], ["O", 0.1599, 0.4874, 0.8199], ["Al", 0.6704, 0.1545, 0.9403], ["Al", 0.0034, 0.3684, 0.7366], ["Al", 0.053, 0.8679, 0.7316], ["O", 0.379, 0.7137, 0.7601], ["O", 0.3522, 0.498, 0.7864], ["O", 0.8771, 0.8722, 0.9136], ["O", 0.6343, 0.2882, 0.6522], ["O", 0.987, 0.7869, 0.6977], ["Al", 0.6949, 0.3039, 0.7283], ["Zn", 0.8459, 0.4292, 0.8444], ["Al", 0.8287, 0.8544, 0.7668], ["O", 0.4643, 0.8065, 0.9092], ["O", 0.5483, 0.9968, 0.9617], ["Al", 0.6332, 0.0856, 0.877], ["O", 0.7785, 0.5091, 0.8185], ["O", 0.9816, 0.2061, 0.7495], ["O", 0.5727, 0.4696, 0.8563], ["O", 0.816, 0.9717, 0.6978], ["Al", 0.0965, 0.1376, 0.7336], ["O", 0.0666, 0.1732, 0.9134], ["Al", 0.2064, 0.8563, 0.7871], ["Al", 0.1377, 0.1222, 0.8839], ["Al", 0.8442, 0.1841, 0.7728], ["O", 0.4226, 0.3144, 0.9088], ["O", 0.6849, 0.0536, 0.7848], ["Al", 0.4789, 0.1623, 0.7816], ["Al", 0.7047, 0.6022, 0.7298], ["O", 0.2486, 0.2842, 0.7504], ["Al", 0.0589, 0.3083, 0.8273], ["Al", 0.3763, 0.4142, 0.7275], ["O", 0.8294, 0.3144, 0.7506], ["O", 0.4973, 0.8075, 0.6968], ["O", 0.7074, 0.0715, 0.9097], ["O", 0.2051, 0.045, 0.7274], ["O", 0.1563, 0.2944, 0.962], ["O", 0.5302, 0.5412, 0.7449], ["O", 0.8766, 0.9282, 0.8011], ["Al", 0.6583, 0.8414, 0.712], ["O", 0.4925, 0.4877, 0.6539], ["Al", 0.5047, 0.6586, 0.7703], ["O", 0.7035, 0.4558, 0.7134], ["O", 0.1172, 0.8055, 0.9613], ["O", 0.4143, 0.2693, 0.7951], ["Al", 0.0405, 0.7006, 0.6714], ["Zn", 0.5767, 0.3613, 0.8243], ["Al", 0.2388, 0.5756, 0.7856], ["Al", 0.7065, 0.1389, 0.8216], ["O", 0.4248, 0.0347, 0.6945], ["O", 0.6984, 0.3302, 0.9601], ["Al", 0.0548, 0.7059, 0.8836], ["O", 0.8939, 0.2437, 0.8097], ["O", 0.9672, 0.6589, 0.9203], ["Al", 0.559, 0.4675, 0.8932], ["O", 0.198, 0.8219, 0.6526], ["Zn", 0.7486, 0.6355, 0.8403], ["O", 0.0071, 0.5145, 0.9597], ["Al", 0.3838, 0.1351, 0.8986], ["O", 0.8754, 0.1904, 0.6541], ["O", 0.741, 0.238, 0.8568], ["O", 0.1344, 0.7954, 0.7526], ["O", 0.8364, 0.1743, 0.958], ["O", 0.2937, 0.1501, 0.8644], ["O", 0.9664, 0.9756, 0.6531], ["Al", 0.5237, 0.3224, 0.942], ["O", 0.9753, 0.9656, 0.7454], ["O", 0.9843, 0.5053, 0.6549], ["O", 0.2095, 0.7642, 0.9075], ["O", 0.523, 0.2025, 0.7435], ["O", 0.3156, 0.7093, 0.9607], ["Al", 0.6469, 0.6404, 0.9433], ["O", 0.0336, 0.996, 0.9608], ["O", 0.3852, 0.9797, 0.7833], ["O", 0.6899, 0.7965, 0.6506], ["O", 0.1779, 0.3728, 0.6526], ["Al", 0.9768, 0.8251, 0.9413], ["O", 0.0401, 0.5476, 0.8645], ["O", 0.6068, 0.772, 0.96], ["Al", 0.8387, 0.8058, 0.6723], ["O", 0.895, 0.3711, 0.912], ["Zn", 0.8668, 0.0508, 0.9225], ["O", 0.5331, 0.1775, 0.9231], ["Al", 0.1471, 0.6797, 0.9418], ["O", 0.8174, 0.7036, 0.9611], ["Al", 0.2684, 0.301, 0.6744], ["Al", 0.3764, 0.1325, 0.7164], ["Al", 0.0354, 0.0187, 0.818], ["Al", 0.3646, 0.8306, 0.674], ["O", 0.5458, 0.7532, 0.8043], ["Al", 0.9435, 0.0945, 0.6753], ["Al", 0.5682, 0.7991, 0.8411], ["O", 0.4045, 0.3014, 0.7031], ["Zn", 0.5856, 0.4103, 0.676], ["Al", 0.8438, 0.478, 0.932], ["O", 0.1232, 0.5093, 0.7558], ["O", 0.1018, 0.1862, 0.6957], ["Zn", 0.5099, 0.6633, 0.6691], ["O", 0.8775, 0.6827, 0.6522], ["O", 0.4439, 0.0206, 0.8785], ["O", 0.3329, 0.6628, 0.6531], ["O", 0.6282, 0.9825, 0.8454], ["Al", 0.3557, 0.8321, 0.8837], ["O", 0.0554, 0.2965, 0.8647], ["O", 0.7061, 0.7789, 0.8567], ["Al", 0.1936, 0.5154, 0.678], ["O", 0.0216, 0.3963, 0.6992], ["Zn", 0.5061, 0.893, 0.7805], ["O", 0.5466, 0.605, 0.9102], ["O", 0.2053, 0.8038, 0.8566], ["O", 0.3071, 0.4708, 0.6995], ["O", 0.9247, 0.7319, 0.8671], ["O", 0.1759, 0.4995, 0.9133], ["Al", 0.8827, 0.3348, 0.6737], ["Al", 0.2031, 0.6503, 0.8391], ["O", 0.0064, 0.0088, 0.8579], ["O", 0.7249, 0.2288, 0.696], ["Zn", 0.3697, 0.5947, 0.907], ["Zn", 0.0314, 0.3458, 0.9431], ["O", 0.3474, 0.2014, 0.9612], ["O", 0.2044, 0.0515, 0.9134], ["O", 0.6029, 0.2098, 0.8091], ["O", 0.8306, 0.7036, 0.755], ["Zn", 0.2209, 0.6943, 0.7352], ["O", 0.5422, 0.4799, 0.9628], ["Zn", 0.2606, 0.9899, 0.8439], ["Al", 0.489, 0.829, 0.9463], ["Al", 0.0377, 0.4111, 0.8879], ["O", 0.6611, 0.8182, 0.751], ["Al", 0.2889, 0.3159, 0.7883], ["O", 0.1459, 0.9492, 0.8088], ["O", 0.6878, 0.4788, 0.9191], ["O", 0.3044, 0.1928, 0.6524], ["Al", 0.1753, 0.1543, 0.9431], ["O", 0.6962, 0.702, 0.7001], ["O", 0.3816, 0.7196, 0.8561], ["O", 0.1938, 0.6793, 0.6938]]}, "structure_after_r2scan": {"lattice_angstrom": [[9.567, 5.524, 0.0], [-9.567, 5.524, 0.0], [0.0, 0.0, 45.79]], "sites_fractional": [["Ga", 0.998, 0.5017, 0.6124], ["Ga", 0.174, 0.8378, 0.6126], ["Ga", 0.9978, 0.9971, 0.6141], ["Ga", 0.1677, 0.3378, 0.6127], ["Ga", 0.332, 0.6634, 0.6118], ["Ga", 0.3275, 0.1709, 0.6146], ["Ga", 0.502, 0.4989, 0.6131], ["Ga", 0.6704, 0.8292, 0.6127], ["Ga", 0.5014, 0.9955, 0.6109], ["Ga", 0.6579, 0.3256, 0.6115], ["Ga", 0.8365, 0.6653, 0.6119], ["Ga", 0.8386, 0.1682, 0.6121], ["N", 0.1657, 0.6656, 0.5985], ["N", 0.3373, 0.0064, 0.5994], ["N", 0.1588, 0.1661, 0.599], ["N", 0.3363, 0.5002, 0.5984], ["N", 0.5013, 0.8283, 0.5984], ["N", 0.4962, 0.3314, 0.5983], ["N", 0.6695, 0.6623, 0.5978], ["N", 0.8333, 0.0002, 0.5989], ["N", 0.6696, 0.1644, 0.5988], ["N", 0.8286, 0.4939, 0.599], ["N", 0.0049, 0.8355, 0.5989], ["N", 0.0009, 0.3375, 0.5986], ["Ga", 0.1665, 0.6665, 0.556], ["Ga", 0.3335, 0.0017, 0.5565], ["Ga", 0.1652, 0.1663, 0.5566], ["Ga", 0.3341, 0.5, 0.5561], ["Ga", 0.5005, 0.8322, 0.556], ["Ga", 0.4988, 0.3332, 0.5561], ["Ga", 0.6667, 0.6656, 0.5559], ["Ga", 0.8336, 0.9999, 0.5563], ["Ga", 0.6675, 0.1665, 0.5559], ["Ga", 0.8326, 0.4994, 0.5561], ["Ga", 0.001, 0.8344, 0.5563], ["Ga", 0.0006, 0.3342, 0.556], ["N", 0.0, 0.5, 0.5421], ["N", 0.1667, 0.8333, 0.5421], ["N", 0.0, 0.0, 0.5421], ["N", 0.1667, 0.3333, 0.5421], ["N", 0.3333, 0.6667, 0.5421], ["N", 0.3333, 0.1667, 0.5421], ["N", 0.5, 0.5, 0.5421], ["N", 0.6667, 0.8333, 0.5421], ["N", 0.5, 0.0, 0.5421], ["N", 0.6667, 0.3333, 0.5421], ["N", 0.8333, 0.6667, 0.5421], ["N", 0.8333, 0.1667, 0.5421], ["Ga", 0.0, 0.5, 0.4993], ["Ga", 0.1667, 0.8333, 0.4993], ["Ga", 0.0, 0.0, 0.4993], ["Ga", 0.1667, 0.3333, 0.4993], ["Ga", 0.3333, 0.6667, 0.4993], ["Ga", 0.3333, 0.1667, 0.4993], ["Ga", 0.5, 0.5, 0.4993], ["Ga", 0.6667, 0.8333, 0.4993], ["Ga", 0.5, 0.0, 0.4993], ["Ga", 0.6667, 0.3333, 0.4993], ["Ga", 0.8333, 0.6667, 0.4993], ["Ga", 0.8333, 0.1667, 0.4993], ["N", 0.1667, 0.6667, 0.4853], ["N", 0.3333, 1.0, 0.4853], ["N", 0.1667, 0.1667, 0.4853], ["N", 0.3333, 0.5, 0.4853], ["N", 0.5, 0.8333, 0.4853], ["N", 0.5, 0.3333, 0.4853], ["N", 0.6667, 0.6667, 0.4853], ["N", 0.8333, 1.0, 0.4853], ["N", 0.6667, 0.1667, 0.4853], ["N", 0.8333, 0.5, 0.4853], ["N", 0.0, 0.8333, 0.4853], ["N", 1.0, 0.3333, 0.4853], ["Ga", 0.1667, 0.6667, 0.4426], ["Ga", 0.3333, 1.0, 0.4426], ["Ga", 0.1667, 0.1667, 0.4426], ["Ga", 0.3333, 0.5, 0.4426], ["Ga", 0.5, 0.8333, 0.4426], ["Ga", 0.5, 0.3333, 0.4426], ["Ga", 0.6667, 0.6667, 0.4426], ["Ga", 0.8333, 1.0, 0.4426], ["Ga", 0.6667, 0.1667, 0.4426], ["Ga", 0.8333, 0.5, 0.4426], ["Ga", 0.0, 0.8333, 0.4426], ["Ga", 1.0, 0.3333, 0.4426], ["N", 0.0, 0.5, 0.4286], ["N", 0.1667, 0.8333, 0.4286], ["N", 0.0, 0.0, 0.4286], ["N", 0.1667, 0.3333, 0.4286], ["N", 0.3333, 0.6667, 0.4286], ["N", 0.3333, 0.1667, 0.4286], ["N", 0.5, 0.5, 0.4286], ["N", 0.6667, 0.8333, 0.4286], ["N", 0.5, 0.0, 0.4286], ["N", 0.6667, 0.3333, 0.4286], ["N", 0.8333, 0.6667, 0.4286], ["N", 0.8333, 0.1667, 0.4286], ["Ga", 0.0, 0.5, 0.3859], ["Ga", 0.1667, 0.8333, 0.3859], ["Ga", 0.0, 0.0, 0.3859], ["Ga", 0.1667, 0.3333, 0.3859], ["Ga", 0.3333, 0.6667, 0.3859], ["Ga", 0.3333, 0.1667, 0.3859], ["Ga", 0.5, 0.5, 0.3859], ["Ga", 0.6667, 0.8333, 0.3859], ["Ga", 0.5, 0.0, 0.3859], ["Ga", 0.6667, 0.3333, 0.3859], ["Ga", 0.8333, 0.6667, 0.3859], ["Ga", 0.8333, 0.1667, 0.3859], ["N", 0.1667, 0.6667, 0.3719], ["N", 0.3333, 1.0, 0.3719], ["N", 0.1667, 0.1667, 0.3719], ["N", 0.3333, 0.5, 0.3719], ["N", 0.5, 0.8333, 0.3719], ["N", 0.5, 0.3333, 0.3719], ["N", 0.6667, 0.6667, 0.3719], ["N", 0.8333, 1.0, 0.3719], ["N", 0.6667, 0.1667, 0.3719], ["N", 0.8333, 0.5, 0.3719], ["N", 0.0, 0.8333, 0.3719], ["N", 1.0, 0.3333, 0.3719], ["H", 0.3333, 1.0, 0.3496], ["H", 0.1667, 0.1667, 0.3496], ["H", 0.3333, 0.5, 0.3496], ["H", 0.5, 0.8333, 0.3496], ["H", 0.6667, 0.6667, 0.3496], ["H", 0.6667, 0.1667, 0.3496], ["H", 0.8333, 0.5, 0.3496], ["H", 0.0, 0.8333, 0.3496], ["H", 1.0, 0.3333, 0.3496], ["Ga", 0.0007, 0.5042, 0.0004], ["Ga", 0.1622, 0.8343, 0.0], ["Ga", 0.0039, 0.0011, 0.0002], ["Ga", 0.1686, 0.3303, 0.0007], ["Ga", 0.3293, 0.6699, 0.0], ["Ga", 0.3362, 0.1697, 0.0003], ["Ga", 0.5009, 0.4955, 0.0011], ["Ga", 0.6613, 0.8272, 0.9996], ["Ga", 0.5047, 0.0027, 0.0007], ["Ga", 0.6736, 0.3367, 0.0009], ["Ga", 0.8312, 0.6724, 0.0009], ["Ga", 0.8356, 0.1676, 0.9983], ["N", 0.1653, 0.6689, 0.0147], ["N", 0.3345, 0.9998, 0.0127], ["N", 0.1687, 0.1656, 0.0154], ["N", 0.3346, 0.5029, 0.0127], ["N", 0.499, 0.8332, 0.0142], ["N", 0.5045, 0.3315, 0.0151], ["N", 0.6636, 0.6659, 0.0151], ["N", 0.8317, 0.9977, 0.0119], ["N", 0.6711, 0.169, 0.0142], ["N", 0.8354, 0.5062, 0.0138], ["N", 0.9982, 0.8345, 0.0152], ["N", 0.0009, 0.3354, 0.0134], ["Ga", 0.1665, 0.6671, 0.0569], ["Ga", 0.3334, 1.0, 0.0561], ["Ga", 0.1669, 0.1663, 0.0571], ["Ga", 0.3335, 0.5007, 0.0562], ["Ga", 0.5, 0.8331, 0.0567], ["Ga", 0.5006, 0.3328, 0.0571], ["Ga", 0.6664, 0.6669, 0.0571], ["Ga", 0.8331, 0.9997, 0.0557], ["Ga", 0.6676, 0.1671, 0.0567], ["Ga", 0.8337, 0.5012, 0.0567], ["Ga", 0.9998, 0.8336, 0.0571], ["Ga", 0.9999, 0.3334, 0.0562], ["N", 0.0, 0.5, 0.0707], ["N", 0.1667, 0.8333, 0.0707], ["N", 0.0, 0.0, 0.0707], ["N", 0.1667, 0.3333, 0.0707], ["N", 0.3333, 0.6667, 0.0707], ["N", 0.3333, 0.1667, 0.0707], ["N", 0.5, 0.5, 0.0707], ["N", 0.6667, 0.8333, 0.0707], ["N", 0.5, 0.0, 0.0707], ["N", 0.6667, 0.3333, 0.0707], ["N", 0.8333, 0.6667, 0.0707], ["N", 0.8333, 0.1667, 0.0707], ["Ga", 0.0, 0.5, 0.1134], ["Ga", 0.1667, 0.8333, 0.1134], ["Ga", 0.0, 0.0, 0.1134], ["Ga", 0.1667, 0.3333, 0.1134], ["Ga", 0.3333, 0.6667, 0.1134], ["Ga", 0.3333, 0.1667, 0.1134], ["Ga", 0.5, 0.5, 0.1134], ["Ga", 0.6667, 0.8333, 0.1134], ["Ga", 0.5, 0.0, 0.1134], ["Ga", 0.6667, 0.3333, 0.1134], ["Ga", 0.8333, 0.6667, 0.1134], ["Ga", 0.8333, 0.1667, 0.1134], ["N", 0.1667, 0.6667, 0.1274], ["N", 0.3333, 1.0, 0.1274], ["N", 0.1667, 0.1667, 0.1274], ["N", 0.3333, 0.5, 0.1274], ["N", 0.5, 0.8333, 0.1274], ["N", 0.5, 0.3333, 0.1274], ["N", 0.6667, 0.6667, 0.1274], ["N", 0.8333, 1.0, 0.1274], ["N", 0.6667, 0.1667, 0.1274], ["N", 0.8333, 0.5, 0.1274], ["N", 0.0, 0.8333, 0.1274], ["N", 1.0, 0.3333, 0.1274], ["Ga", 0.1667, 0.6667, 0.1702], ["Ga", 0.3333, 1.0, 0.1702], ["Ga", 0.1667, 0.1667, 0.1702], ["Ga", 0.3333, 0.5, 0.1702], ["Ga", 0.5, 0.8333, 0.1702], ["Ga", 0.5, 0.3333, 0.1702], ["Ga", 0.6667, 0.6667, 0.1702], ["Ga", 0.8333, 1.0, 0.1702], ["Ga", 0.6667, 0.1667, 0.1702], ["Ga", 0.8333, 0.5, 0.1702], ["Ga", 0.0, 0.8333, 0.1702], ["Ga", 1.0, 0.3333, 0.1702], ["N", 0.0, 0.5, 0.1841], ["N", 0.1667, 0.8333, 0.1841], ["N", 0.0, 0.0, 0.1841], ["N", 0.1667, 0.3333, 0.1841], ["N", 0.3333, 0.6667, 0.1841], ["N", 0.3333, 0.1667, 0.1841], ["N", 0.5, 0.5, 0.1841], ["N", 0.6667, 0.8333, 0.1841], ["N", 0.5, 0.0, 0.1841], ["N", 0.6667, 0.3333, 0.1841], ["N", 0.8333, 0.6667, 0.1841], ["N", 0.8333, 0.1667, 0.1841], ["Ga", 0.0, 0.5, 0.2269], ["Ga", 0.1667, 0.8333, 0.2269], ["Ga", 0.0, 0.0, 0.2269], ["Ga", 0.1667, 0.3333, 0.2269], ["Ga", 0.3333, 0.6667, 0.2269], ["Ga", 0.3333, 0.1667, 0.2269], ["Ga", 0.5, 0.5, 0.2269], ["Ga", 0.6667, 0.8333, 0.2269], ["Ga", 0.5, 0.0, 0.2269], ["Ga", 0.6667, 0.3333, 0.2269], ["Ga", 0.8333, 0.6667, 0.2269], ["Ga", 0.8333, 0.1667, 0.2269], ["N", 0.1667, 0.6667, 0.2409], ["N", 0.3333, 1.0, 0.2409], ["N", 0.1667, 0.1667, 0.2409], ["N", 0.3333, 0.5, 0.2409], ["N", 0.5, 0.8333, 0.2409], ["N", 0.5, 0.3333, 0.2409], ["N", 0.6667, 0.6667, 0.2409], ["N", 0.8333, 1.0, 0.2409], ["N", 0.6667, 0.1667, 0.2409], ["N", 0.8333, 0.5, 0.2409], ["N", 0.0, 0.8333, 0.2409], ["N", 1.0, 0.3333, 0.2409], ["H", 0.3333, 1.0, 0.2631], ["H", 0.1667, 0.1667, 0.2631], ["H", 0.3333, 0.5, 0.2631], ["H", 0.5, 0.8333, 0.2631], ["H", 0.6667, 0.6667, 0.2631], ["H", 0.6667, 0.1667, 0.2631], ["H", 0.8333, 0.5, 0.2631], ["H", 0.0, 0.8333, 0.2631], ["H", 1.0, 0.3333, 0.2631], ["O", 0.1328, 0.2212, 0.8107], ["Al", 0.5727, 0.129, 0.6726], ["O", 0.2125, 0.7226, 0.8027], ["O", 0.5082, 0.9763, 0.6509], ["Al", 0.8678, 0.857, 0.8747], ["O", 0.1588, 0.4954, 0.8201], ["Al", 0.673, 0.1618, 0.9396], ["Al", 0.0022, 0.3715, 0.737], ["Al", 0.0595, 0.8777, 0.7299], ["O", 0.3759, 0.7209, 0.7601], ["O", 0.3504, 0.5053, 0.786], ["O", 0.8772, 0.8773, 0.9133], ["O", 0.6215, 0.2851, 0.6515], ["O", 0.9877, 0.7872, 0.6971], ["Al", 0.6955, 0.3135, 0.7285], ["Zn", 0.8424, 0.4371, 0.8442], ["Al", 0.8253, 0.8596, 0.7666], ["O", 0.4626, 0.8128, 0.9087], ["O", 0.5491, 0.0033, 0.961], ["Al", 0.633, 0.0936, 0.8769], ["O", 0.7735, 0.5149, 0.8182], ["O", 0.9803, 0.2095, 0.7501], ["O", 0.5677, 0.4755, 0.8562], ["O", 0.7995, 0.0037, 0.7], ["Al", 0.0908, 0.1399, 0.7338], ["O", 0.0682, 0.1774, 0.913], ["Al", 0.2025, 0.8627, 0.7866], ["Al", 0.1387, 0.1246, 0.8838], ["Al", 0.8413, 0.1867, 0.773], ["O", 0.4211, 0.3198, 0.9088], ["O", 0.6799, 0.0616, 0.7848], ["Al", 0.4759, 0.1689, 0.7816], ["Al", 0.7004, 0.6098, 0.7304], ["O", 0.2441, 0.2886, 0.7503], ["Al", 0.0555, 0.3161, 0.8274], ["Al", 0.3713, 0.418, 0.7272], ["O", 0.8285, 0.319, 0.7504], ["O", 0.4925, 0.8064, 0.6964], ["O", 0.7083, 0.0766, 0.9092], ["O", 0.2055, 0.0525, 0.7273], ["O", 0.1567, 0.2977, 0.9617], ["O", 0.5239, 0.5494, 0.7435], ["O", 0.88, 0.9466, 0.7994], ["Al", 0.6568, 0.8541, 0.7123], ["O", 0.4981, 0.4954, 0.6537], ["Al", 0.5025, 0.6661, 0.7699], ["O", 0.7004, 0.4642, 0.7135], ["O", 0.1175, 0.8084, 0.9609], ["O", 0.4119, 0.2772, 0.7945], ["Al", 0.0427, 0.7002, 0.6714], ["Zn", 0.5717, 0.3669, 0.8243], ["Al", 0.2372, 0.583, 0.7857], ["Al", 0.7035, 0.1469, 0.8216], ["O", 0.4248, 0.0407, 0.695], ["O", 0.6969, 0.3361, 0.9598], ["Al", 0.0532, 0.7132, 0.8832], ["O", 0.8909, 0.2506, 0.8095], ["O", 0.9656, 0.6646, 0.9199], ["Al", 0.5543, 0.4742, 0.8931], ["O", 0.198, 0.8233, 0.6522], ["Zn", 0.7443, 0.6412, 0.84], ["O", 0.0069, 0.5194, 0.9595], ["Al", 0.3857, 0.1424, 0.8979], ["O", 0.8739, 0.1953, 0.6536], ["O", 0.7381, 0.2464, 0.8567], ["O", 0.1301, 0.7997, 0.7521], ["O", 0.8375, 0.1799, 0.9576], ["O", 0.2947, 0.1572, 0.8641], ["O", 0.9569, 0.974, 0.6546], ["Al", 0.5231, 0.3278, 0.9418], ["O", 0.968, 0.9622, 0.7428], ["O", 0.9866, 0.5069, 0.6548], ["O", 0.2081, 0.7677, 0.9071], ["O", 0.5234, 0.2116, 0.7435], ["O", 0.3175, 0.7136, 0.9602], ["Al", 0.6461, 0.6424, 0.9427], ["O", 0.0351, 0.9992, 0.9605], ["O", 0.3804, 0.9867, 0.7821], ["O", 0.6897, 0.7958, 0.6508], ["O", 0.1745, 0.3749, 0.6524], ["Al", 0.976, 0.8278, 0.941], ["O", 0.0363, 0.555, 0.8643], ["O", 0.6084, 0.777, 0.9595], ["Al", 0.838, 0.7975, 0.6713], ["O", 0.8878, 0.3756, 0.9119], ["Zn", 0.8676, 0.0557, 0.9219], ["O", 0.5375, 0.1871, 0.9219], ["Al", 0.1474, 0.6828, 0.9413], ["O", 0.8171, 0.7064, 0.961], ["Al", 0.2591, 0.2991, 0.6748], ["Al", 0.3776, 0.1398, 0.7168], ["Al", 0.0353, 0.0293, 0.8176], ["Al", 0.3627, 0.8306, 0.6737], ["O", 0.5447, 0.7596, 0.8041], ["Al", 0.9328, 0.0953, 0.6762], ["Al", 0.567, 0.8069, 0.8407], ["O", 0.3999, 0.3047, 0.7029], ["Zn", 0.5801, 0.4093, 0.6763], ["Al", 0.8412, 0.4851, 0.9318], ["O", 0.1218, 0.5136, 0.7559], ["O", 0.0949, 0.1858, 0.6958], ["Zn", 0.5085, 0.6653, 0.6698], ["O", 0.8779, 0.6795, 0.6515], ["O", 0.4434, 0.0272, 0.8782], ["O", 0.3297, 0.6636, 0.6528], ["O", 0.628, 0.9905, 0.8453], ["Al", 0.3541, 0.8391, 0.8833], ["O", 0.045, 0.3022, 0.8646], ["O", 0.7058, 0.7869, 0.8561], ["Al", 0.1908, 0.5176, 0.6778], ["O", 0.0212, 0.4001, 0.6996], ["Zn", 0.5035, 0.9008, 0.7797], ["O", 0.5399, 0.6093, 0.9104], ["O", 0.2038, 0.8116, 0.8564], ["O", 0.303, 0.4721, 0.6988], ["O", 0.9226, 0.7378, 0.8666], ["O", 0.1693, 0.504, 0.9133], ["Al", 0.8842, 0.3379, 0.6741], ["Al", 0.2002, 0.6579, 0.8389], ["O", 0.0064, 0.0153, 0.8576], ["O", 0.724, 0.2411, 0.6955], ["Zn", 0.3646, 0.6024, 0.9071], ["Zn", 0.0323, 0.3506, 0.9429], ["O", 0.3482, 0.2046, 0.9609], ["O", 0.2065, 0.0558, 0.913], ["O", 0.5963, 0.2144, 0.8096], ["O", 0.8124, 0.6997, 0.7582], ["Zn", 0.2177, 0.6983, 0.7352], ["O", 0.5403, 0.4839, 0.9627], ["Zn", 0.2602, 0.9972, 0.8431], ["Al", 0.4914, 0.8351, 0.9457], ["Al", 0.0301, 0.417, 0.8877], ["O", 0.6574, 0.8265, 0.7511], ["Al", 0.2865, 0.324, 0.7882], ["O", 0.1436, 0.9574, 0.8083], ["O", 0.6858, 0.4905, 0.9193], ["O", 0.2981, 0.1964, 0.652], ["Al", 0.1758, 0.1579, 0.9427], ["O", 0.7075, 0.7217, 0.7011], ["O", 0.3799, 0.7277, 0.8556], ["O", 0.1912, 0.6815, 0.6937]]}, "definitions": "The barrier for holes is the channel's valence edge less the insulator's, and that for electrons is the insulator's conduction edge less the channel's. By our own rule, the glass's valence edge passes over one filled level for every 20 anions, which in oxides usually puts it 0.2 to 0.7 eV under the highest, and with nitrogen can put it further. Its conduction edge passes over up to as many empty levels that are spread over fewer than ten atoms.", "run_times": ["r²SCAN and HSE06 on the channel's crystal (4 atoms): 11 s on 16 vCPUs (Intel Xeon).", "melt, quench and vibrations of the glass with PET-MAD, 6 runs (132 atoms): 2,350 to 3,470 s each on 4 vCPUs (AMD EPYC).", "r²SCAN relaxation of the glass in the DFT code, 6 runs (132 atoms): 108 to 522 s each on 16 vCPUs (AMD EPYC, Intel Xeon).", "levels of the glass in the DFT code, once with HSE06 and twice with dielectric-dependent PBE0, 6 runs (132 atoms): 245 to 534 s each on 16 vCPUs (AMD EPYC, Intel Xeon).", "melt and quench of the insulator on the channel with PET-MAD, 10 runs (309 atoms): 706 to 2,311 s each on 16 vCPUs (AMD EPYC, Intel Xeon).", "r²SCAN relaxation of the stack in the DFT code, 10 runs (399 atoms): 346 to 827 s each on 16 vCPUs (AMD EPYC, Intel Xeon)."]}